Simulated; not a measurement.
{"formula": "C16H16N2O5S", "space_group": "P2_1", "property": "band gap", "method": {"name": "HSE06, without phonons or spin–orbit coupling, but for the values that name the coupling", "program": "dft", "known_error": ""}, "notes": ["Coordinates of k are in the reciprocal axes of the conventional cell."], "values": {"band_gap_eV": 3.95, "gap_type": "indirect", "valence_top_at": "zone-boundary point k = (0.5, 0, 0)", "conduction_bottom_at": "Γ", "least_direct_gap_eV": 4.25, "least_direct_gap_at": "Γ", "band_gap_with_spin_orbit_eV": 3.95}, "structure": {"cell": {"a": 4.832, "b": 15.389, "c": 10.257, "beta": 98.86}, "sites": [["C", "2a", 0.0138, 0, 0.2648], ["C", "2a", 0.0096, 0.0701, 0.8137], ["C", "2a", 0.0691, 0.9252, 0.7343], ["C", "2a", 0.0695, 0.5503, 0.6346], ["C", "2a", 0.1007, 0.5184, 0.8659], ["C", "2a", 0.1606, 0.9933, 0.8199], ["C", "2a", 0.1769, 0.4338, 0.3556], ["C", "2a", 0.223, 0.9284, 0.2965], ["C", "2a", 0.2371, 0.5786, 0.2764], ["C", "2a", 0.2409, 0.846, 0.7221], ["C", "2a", 0.2649, 0.6163, 0.6617], ["C", "2a", 0.2345, 0.2453, 0.614], ["C", "2a", 0.2902, 0.5859, 0.8958], ["C", "2a", 0.3312, 0.5098, 0.3602], ["C", "2a", 0.3728, 0.6337, 0.7929], ["C", "2a", 0.3937, 0.6615, 0.2783], ["H", "2a", -0.018, 0.5368, 0.533], ["H", "2a", 0.0384, 0.4796, 0.9449], ["H", "2a", 0.08, 0.1239, 0.8785], ["H", "2a", 0.0828, 0.2405, 0.5246], ["H", "2a", 0.1875, 0.8758, 0.2247], ["H", "2a", 0.1418, 0.7759, 0.9707], ["H", "2a", 0.1323, 0.2502, 0.7014], ["H", "2a", 0.2177, 0.9017, 0.3948], ["H", "2a", 0.2465, 0.3801, 0.4204], ["H", "2a", 0.334, 0.6541, 0.5837], ["H", "2a", 0.3513, 0.9863, 0.8898], ["H", "2a", 0.3735, 0.6021, 0.9971], ["H", "2a", 0.4352, 0.9531, 0.2944], ["H", "2a", 0.3704, 0.3014, 0.6093], ["H", "2a", 0.4428, 0.8201, 0.0315], ["H", "2a", 0.477, 0.0163, 0.5706], ["O", "2a", 0.2639, 0.8165, 0.6141], ["O", "2a", 0.2354, 0.2366, 0.272], ["O", "2a", 0.2641, 0.2142, 0.035], ["O", "2a", 0.3393, 0.7188, 0.1966], ["O", "2a", 0.3983, 0.1668, 0.6199], ["N", "2a", 0.2796, 0.824, 0.9566], ["N", "2a", 0.3831, 0.8103, 0.8378], ["S", "2a", 0.4006, 0.2217, 0.1697]], "relaxed_in": "r²SCAN+rVV10", "starting_structure": "a measured one from the Crystallography Open Database"}, "ground_state": {"method": "r²SCAN+rVV10", "program": "dft", "energy_above_hull_meV_per_atom": 250, "band_gap_eV": 3.12, "magnetic_order": "none"}, "notes_on_the_results": {"notes": ["Spin–orbit coupling doesn't change the gap in r²SCAN on this structure, and so is taken not to change HSE06's.", "The remaining notes are on the crystal's structure and ground state.", "Its volume ends 5% smaller than in the measured structure from which it began. The calculation leaves out thermal and zero-point expansion."]}, "run_times": {"this_property": ["HSE06 single point with band energies (80 atoms, 8 k-points, bands at 4 k-points): 50 s on 32 vCPUs (Intel Xeon).", "r²SCAN single point, 2 runs (80 atoms): 10 s (20 k-points) and 48 s (56 k-points) on 16 vCPUs.", "r²SCAN single point with band energies, 2 runs (80 atoms, 20 k-points): 20 s (bands at 19 k-points) and 72 s (bands at 44 k-points) on 16 vCPUs.", "r²SCAN+SOC single point with band energies (80 atoms, 20 k-points, with a search for the band edges over many further k-points): 8.3 min on 16 vCPUs (Intel Xeon).", "Together these used 3.3 vCPU-hours.", "Of these, the runs added for a study of the band edges with spin–orbit coupling (methods run: r²SCAN, r²SCAN+SOC) used 2.9 vCPU-hours.", "A calculation may also rest on runs that weren't added for it."]}}